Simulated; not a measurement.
{"formula": "Cu2CdSiTeSe3", "space_group": "Cm", "property": "band gap", "method": {"name": "HSE06, without phonons or spin–orbit coupling, but for the values that name the coupling", "program": "dft", "known_error": "In our tests on 80 compounds of Cu or Ag, HSE06 missed the measured gap by 0.35 eV on average, and was usually too narrow."}, "notes": ["The change that spin–orbit coupling makes to the gap is from HSE06 made self-consistent with it."], "values": {"band_gap_eV": 1.38, "gap_type": "direct", "valence_top_at": "Γ", "conduction_bottom_at": "Γ", "least_direct_gap_eV": 1.38, "band_gap_with_spin_orbit_eV": 1.26, "least_direct_gap_with_spin_orbit_eV": 1.26}, "structure": {"cell": {"a": 8.287, "b": 8.237, "c": 6.878, "beta": 126.03}, "sites": [["Cu", "4b", 0, 0.2373, 0], ["Cd", "2a", 0.4943, 0, 0.4776], ["Si", "2a", 0.9767, 0, 0.4798], ["Te", "2a", 0.3524, 0, 0.7599], ["Se", "2a", 0.8913, 0, 0.7448], ["Se", "4b", 0.3576, 0.2779, 0.2237]], "relaxed_in": "r²SCAN", "starting_structure": "a calculated one from the Open Quantum Materials Database"}, "ground_state": {"method": "r²SCAN", "program": "dft", "energy_above_hull_meV_per_atom": 21, "band_gap_eV": 0.69, "band_gap_with_spin_orbit_eV": 0.63, "magnetic_order": "none"}, "run_times": {"this_property": ["HSE06 single point with band energies (8 atoms, 75 k-points, bands at 3 k-points): 27 s on 16 vCPUs (AMD EPYC).", "HSE06 single point (8 atoms, 16 k-points): 8 s on 16 vCPUs (AMD EPYC).", "HSE06+SOC single point (8 atoms, 16 k-points): 46 s on 16 vCPUs (AMD EPYC).", "Together these used 22 vCPU-minutes."]}}